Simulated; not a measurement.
{"formula": "Cu2PtO5", "space_group": "C2/c", "property": "orbital make-up of the electronic states", "method": {"name": "r²SCAN+U (U = 3 eV on Cu), with Löwdin's projections of the states", "program": "our DFT code", "known_error": "In our tests on eleven compounds of Cr to Ni, VASP's U, which acts on other orbitals than our DFT code's, gave the d states 1 to 9 points more of the valence edge, in one made the lowest empty state another band's, and moved the d states' centre up by up to 0.4 eV and the anion's p down by up to 0.6 in the five where those were compared, while another choice of orbitals often changes a share by 10 to 60% of itself."}, "notes": ["Our DFT code projects the states on free atoms' orbitals, made orthogonal by Löwdin's method, and our own script averages over energy, so counts and shares are approximate.", "A shell's centre is the mean energy of the middle 80% of its filled states, over all its element's atoms, and its marks are the means around their 10% and 90% points. Its count includes its share of the bonds, so a formally empty shell has one too.", "What a shell has below the lowest energy that is counted, as in the 2s bands of N, O and F, is left out, so its count can be short.", "Energies are from the Fermi level, and states are counted down to −12 eV. A shell may have gaps between its marks, so its centre is a mean and needn't be a level. Weight in a distant band can pull a mark far out, and the centre too.", "The U lowers the filled states of the shell that it acts on and raises the empty ones, so these figures depend on its size.", "Densities of states are of both spins, and are converged to about 5%, except beside narrow peaks and in dips. Those at the Fermi level are averaged over about 0.1 eV, so beside a steep edge they take in its tail.", "The rest of the states lies in shells that aren't named, such as most elements' outer s, or in no orbital, as between the atoms. Most metals' empty p shells aren't projected on, so their neighbours' counts and shares take in part of that weight.", "These states are calculated without spin–orbit coupling, which would split Pt 5d.", "The remaining notes are on the crystal's structure and ground state.", "r²SCAN+U can choose the wrong magnetic order, or give one to a crystal that really has none."], "caution": "The crystal's structure or ground state is in some doubt; see the notes after the results.", "structure": {"cell": {"a": 9.696, "b": 5.295, "c": 7.008, "beta": 111.4}, "sites": [["Cu", "8f", 0.1265, 0.479, 0.2142], ["Pt", "4a", 0, 0, 0], ["O", "4e", 0, 0.8194, 0.25], ["O", "8f", 0.0783, 0.3363, 0.4492], ["O", "8f", 0.1914, 0.1444, 0.146]], "relaxed_in": "r²SCAN+U (U = 3 eV on Cu)", "starting_structure": "a calculated one from the Alexandria database"}, "values": {"filled_shells": {"Cu 3d": {"electrons_per_atom": 9.1, "centre_eV": -4.26, "lower_mark_eV": -6.6, "upper_mark_eV": -1.8}, "Pt 5d": {"electrons_per_atom": 7.3, "centre_eV": -4.66, "lower_mark_eV": -7.5, "upper_mark_eV": -1.0}, "O 2p": {"electrons_per_atom": 4.9, "centre_eV": -3.74, "lower_mark_eV": -7.1, "upper_mark_eV": -0.9}}, "states_at_the_fermi_level_per_eV_per_atom": 0.13, "mean_states_per_eV_per_atom_in_ranges_from_the_fermi_level": {"−1.5 to 0 eV": 0.63, "−0.3 to 0 eV": 0.33, "0 to 0.3 eV": 0.19, "0 to 1.5 eV": 0.26}, "shares_at_the_fermi_level_percent": {"O 2p": 61, "Pt 5d": 23, "Cu 3d": 13, "the rest": 3}, "states_at_the_fermi_level_per_eV_per_atom_of_its_element": {"Cu 3d": 0.07, "Pt 5d": 0.24, "O 2p": 0.13}}, "ground_state": {"method": "r²SCAN+U", "program": "our DFT code", "energy_above_hull_meV_per_atom": 111, "magnetic_order": "antiferromagnetic"}, "notes_on_the_results": {"notes": ["Within 1.5 eV of the Fermi level the density of states, per eV and atom and averaged over about 0.1 eV, is highest (0.85) at −1.30 eV. Unaveraged, it is under 0.002, as in a gap or a very light band, from about +1.12 to +1.37 eV.", "The remaining notes are on the crystal's structure and ground state.", "In its magnetic order, a distortion strains the crystal by up to 2.1% and shifts atoms by up to 0.07 Å, which is averaged out in the structure that is given.", "The electrons with a U may settle in several states, and this is the lowest that a search found in this cell.", "The crystal comes out as a metal with its U, which suits insulators: a U favours moments, and an order of charges or orbitals that would open a gap can be missed."]}, "run_times": {"this_property": ["Our DFT code, r²SCAN+U single point with density of states (32 atoms, 168 k-points, 1,040-point k-mesh for the density of states, spin-polarised): 8.5 min on 16 vCPUs (AMD EPYC)."]}}